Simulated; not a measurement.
{"formula": "LiGaSe2", "space_group": "Pna2_1", "property": "relaxed structure and ground state", "method": {"name": "r²SCANh", "program": "dft", "in_general": "The crystal is relaxed with density functional theory in a plane-wave PAW code, using r²SCANh, a hybrid of r²SCAN with a tenth of exact exchange, with spin. DFT starts from a learned potential's guess (PET-MAD or PET-OMat) where that lies near the starting structure, and from the starting structure too where the guess goes far. A few collinear magnetic orders are tried wherever a moment survives, and the relaxation keeps the starting symmetry unless such an order lowers it. All this is at 0 K, for perfectly ordered crystals, without zero-point energy, spin–orbit coupling, a Hubbard U or long-range dispersion forces. Here r²SCAN relaxes each crystal first and searches its magnetic orders. r²SCANh then relaxes it again on a coarser k-mesh, and its energy is corrected to the usual mesh by the change that r²SCAN shows between the two. That leaves an error of about 2 meV per atom in an insulator, and up to 20 in a metal. Where both functionals give a crystal no moments and a gap of over 0.15 eV, and r²SCAN shows that the coarser mesh displaces its structure, that is corrected in the same way."}, "values": {"volume_Å3_per_atom": 23.35, "density_g_per_cm3": 4.17, "formation_energy_eV_per_atom": -1.093, "band_gap_eV": 3.33, "least_direct_gap_eV": 3.33, "magnetic_order": "none"}, "structure": {"cell": {"a": 6.865, "b": 8.268, "c": 6.581}, "sites": [["Li", "4a", 0.0873, 0.1219, 0], ["Ga", "4a", 0.0729, 0.6261, 0.0031], ["Se", "4a", 0.066, 0.618, 0.3698], ["Se", "4a", 0.0938, 0.135, 0.3872]], "relaxed_in": "r²SCANh", "starting_structure": "a measured one from the Crystallography Open Database", "before_relaxation": {"space_group": "Pna2_1", "cell": {"a": 6.832, "b": 8.237, "c": 6.535}, "sites": [["Li", "4a", 0.09, 0.122, 0], ["Ga", "4a", 0.073, 0.6259, 0.0049], ["Se", "4a", 0.0661, 0.6186, 0.3727], ["Se", "4a", 0.0936, 0.1348, 0.3884]]}}, "measured": ["Measured at an unlisted temperature: a = 6.832 Å, b = 8.237 Å and c = 6.535 Å (Isaenko et al., Crystal Research and Technology 38, 379, 2003; COD 1531591). The relaxed volume is 1.6% larger. In the measured cell, the relaxed fractional coordinates put every atom within 0.03 Å of its measured place."], "notes_on_the_results": {"notes": ["Relaxed LiGaSe₂: space group Pna2_1, 16 atoms in the primitive cell, 23.35 Å³ per atom, 4.17 g/cm³", "Neighbours: Li has 4 Se at 2.53 to 2.57 Å [LiSe₄ tetrahedron, angles 107 to 114°]. Ga has 4 Se (1 at 2.40 and 3 at 2.41 Å) [GaSe₄ tetrahedron, angles 107 to 113°]. Se1 has 2 Ga at 2.40 and 2.41 Å and 2 Li at 2.53 and 2.54 Å. Se2 has 2 Ga at 2.41 Å and 2 Li at 2.55 and 2.57 Å. The shortest Li–Ga distance is 3.91 Å and Ga–Ga 4.00 Å.", "Formation energy: −1.093 eV per atom, from bcc Li (space group Im-3m), α-Ga (space group Cmce) and trigonal Se (space group P3_121).", "Magnetism: no moments.", "r²SCAN had relaxed the crystal to 23.45 Å³ per atom.", "Band gap (r²SCANh): 3.33 eV, direct, at Γ. On this structure r²SCAN's gap is 2.76 eV, and direct."]}, "run_times": {"this_calculation": ["r²SCAN single point, 4 runs (16 atoms): from 23 s (3×3×3 k-mesh) to 62 s (36 k-points, spin-polarised) on 4 vCPUs (AMD EPYC), summing to 3.1 min.", "r²SCAN relaxation (16 atoms, 36 k-points, 4 steps): 9 s on 16 vCPUs (AMD EPYC).", "r²SCANh relaxation (16 atoms, 3×3×3 k-mesh, 4 steps): 51 s on 16 vCPUs (AMD EPYC).", "r²SCAN single point with band energies (16 atoms, 36 k-points, bands at 66 k-points): 11 s on 16 vCPUs (AMD EPYC).", "r²SCAN single point with band energies (16 atoms, 36 k-points, bands at 4 k-points): 30 s on 4 vCPUs (AMD EPYC).", "r²SCANh single point with band energies (16 atoms, 36 k-points, bands at 1 k-point): 57 s on 16 vCPUs (AMD EPYC).", "Together these used 49 vCPU-minutes."]}}